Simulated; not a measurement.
{"formula": "Cu2CdSiSe2S2", "space_group": "C2", "property": "surface energy and band edges", "of": {"face": "(1 0 0)", "termination": "half a plane of Cu, with SeS at 1.27 Å beneath it as cut"}, "method": {"name": "r²SCAN on a slab, with HSE06 for the band edges that are marked so", "program": "dft", "known_error": "In our tests on ten faces, ionisation energies were on average 0.4 eV off in HSE06 and 0.8 in r²SCAN, and up to 1.1 and 1.7 too low (MgO), and seven faces' affinities 0.3 and 0.4 eV off on average, and up to 0.9 and 1.2; the surface energy is untested."}, "notes": ["The cut leaves half of one plane on each side, and a face that ends in a whole plane can have very different values.", "The cut breaks 6.4 Cu–S (2.28 Å) and 6.4 Cu–Se (2.44 Å) bonds per nm², for the two new faces together.", "The slab is bare and stoichiometric. A learned potential (PET-OMat) chose its cut and starting positions, from which r²SCAN relaxed it, with its middle held. A reconstruction may have been missed.", "The remaining notes are on the crystal's structure and ground state.", "r²SCAN puts Cu's and Ag's filled d levels too high, so such a compound's gap is typically 0.6 to 1.1 eV too narrow, and can close."], "caution": "Some of these results are doubtful; see the notes after them.", "values": {"surface_energy_J_per_m2": 0.33, "ionisation_energy_eV": 4.89, "electron_affinity_eV": 3.82, "ionisation_energy_hse06_eV": 5.45, "electron_affinity_hse06_eV": 3.58, "gap_at_face_eV": 1.07, "tensile_surface_stress_averaged_over_directions_N_per_m": 0.0, "outer_atoms_move_out_from_slab_middle_A": {"Cu": -1.1}}, "structure": {"cell": {"a": 11.878, "b": 5.59, "c": 5.598, "beta": 117.18}, "sites": [["Cu", "4c", 0.2504, 0, 0.2791], ["Cd", "2a", 0, 0.4972, 0], ["Si", "2b", 0, 0.018, 0.5], ["Se", "4c", 0.1342, 0.7866, 0.8546], ["S", "4c", 0.1269, 0.2277, 0.4059]], "relaxed_in": "r²SCAN", "starting_structure": "a calculated one from the Open Quantum Materials Database", "slab": {"atoms": 32, "thickness_A": 21.1, "surface_cell": {"a": 5.59, "b": 5.6, "gamma": 90.0}}}, "ground_state": {"method": "r²SCAN", "program": "dft", "energy_above_hull_meV_per_atom": 12, "magnetic_order": "none"}, "notes_on_the_results": {"notes": ["Relaxing moves Cu atoms by up to 1.1 Å, so the values are of a face that has rearranged, and may no longer end as it was cut."]}, "run_times": {"this_property": ["The learned potential PET-OMat, first guess at the structure, which DFT may not use (8 atoms): 7 s on 4 vCPUs (AMD EPYC).", "The learned potential PET-OMat, screening and relaxations of candidate slabs, 3 runs (at most 128 atoms): from 89 s (1 face) to 4.0 min (15 faces) on 16 vCPUs (AMD EPYC), summing to 7.5 min.", "r²SCAN relaxation in a fixed cell (24 atoms, 9 k-points, cell with vacuum, 5 steps): 52 s on 4 vCPUs (Intel Xeon 6975P-C).", "r²SCAN relaxation in a fixed cell (32 atoms, 9 k-points, cell with vacuum, 4 steps): 20 s on 16 vCPUs (Intel Xeon).", "r²SCAN single point, 2 runs: 23 s (8 atoms, 80 k-points) and 27 s (24 atoms, 16 k-points, cell with vacuum) on 4 vCPUs.", "r²SCAN single point (32 atoms, 16 k-points, cell with vacuum): 28 s on 16 vCPUs (Intel Xeon).", "r²SCAN single point with band energies (32 atoms, 16 k-points, bands at 28 k-points, cell with vacuum): 48 s on 16 vCPUs (AMD EPYC).", "r²SCAN single point with band energies (8 atoms, 48 k-points, bands at 1 k-point): 6 s on 4 vCPUs (Intel Xeon 6975P-C).", "HSE06 single point with band energies (8 atoms, 5×5×5 k-mesh, bands at 2 k-points): 43 s on 16 vCPUs (Intel Xeon).", "r²SCAN single point with band energies (8 atoms, 5×5×5 k-mesh, bands at 1 k-point): 15 s on 4 vCPUs (AMD EPYC).", "r²SCAN single point with band energies, 2 runs (8 k-points, cell with vacuum): 92 s (48 atoms, bands at 22 k-points) and 2.2 min (72 atoms, bands at 18 k-points) on 16 vCPUs (AMD EPYC).", "r²SCAN single point, 5 runs: from 9 s (8 atoms, 64 k-points) to 39 s (48 atoms, 3 k-points, cell with vacuum) on 4 vCPUs (AMD EPYC), summing to 1.9 min.", "r²SCAN single point, 9 runs: from 14 s (32 atoms, 6 k-points, cell with vacuum) to 4.7 min (96 atoms, 30 k-points, cell with vacuum) on 16 vCPUs (AMD EPYC), summing to 9.7 min.", "HSE06 single point, 3 runs (cell with vacuum): from 43 s (24 atoms, 9 k-points) to 1.8 min (48 atoms, 3 k-points) on 16 vCPUs (AMD EPYC), summing to 3.9 min.", "r²SCAN relaxation in a fixed cell, 4 runs (6 k-points, cell with vacuum): from 30 s (32 atoms, 7 steps) to 78 s (72 atoms, 6 steps) on 16 vCPUs (AMD EPYC), summing to 3.2 min.", "Together these used 8.4 vCPU-hours.", "These runs were for 4 cuts of its faces together."]}}